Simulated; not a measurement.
{"formula": "Au2MnAl", "space_group": "P4/mmm", "property": "magnetocrystalline anisotropy and orbital moments", "method": {"name": "r²SCAN with spin–orbit coupling, in the projected form, by second variation, summed by tetrahedra", "program": "dft", "known_error": "On 20 ferromagnetic metals in our tests, given their measured structures and orders, it had the measured easy direction for 16 and the anisotropy constant within a factor of two for 10, but another order can reverse its sign. r²SCAN has no unique form for spins that can tilt. On 60 random magnets with small cells, in the DFT code but with smearing, older PAW data and coarser k-meshes, the spin–orbit part in its multicollinear form, which we trust less, differed from the projected form's by a median of 21%, and had the other sign for 6. In the projected form, second variation came within 10% of self-consistent runs for 56 of the 58 of those that had both."}, "notes": ["With so heavy an element, second variation can be a third off a self-consistent result.", "The anisotropy is for 0 K, and includes the dipolar energy. We haven't tested the orbital moments against measurements.", "The remaining notes are on the crystal's structure and ground state.", "r²SCAN can give a metal moments that are too large, or that the real one lacks, and can choose the wrong order."], "values": {"anisotropy_constant_MJ_per_m3": 0.85, "anisotropy_energy_meV_per_magnetic_atom": 0.34, "easy_axis": "c", "direction_is_clear_of_the_k_point_error": true, "orbital_moments_μB": {"spins along c": {"Mn": -0.008}, "spins along [110]": {"Mn": -0.009}}}, "structure": {"cell": {"a": 4.33, "c": 3.438}, "sites": [["Au", "2e", 0, 0.5, 0.5], ["Mn", "1a", 0, 0, 0], ["Al", "1c", 0.5, 0.5, 0]], "relaxed_in": "r²SCAN", "starting_structure": "a calculated one from the Open Quantum Materials Database"}, "ground_state": {"method": "r²SCAN", "program": "dft", "energy_above_hull_meV_per_atom": 14, "magnetic_order": "antiferromagnetic"}, "notes_on_the_results": {"notes": ["In the calculated order, spins are parallel out to 3.44 Å, and opposed in all of the Mn–Mn pairs at 4.33 Å and in all at 5.53 Å. The real crystal's pattern can be another.", "Spin–orbit coupling is added to the collinear state by second variation. In r²SCAN the spin moments within atomic spheres are Mn ±4.08 μB.", "The easy axis is c. Spins at right angles to it, along [110], cost 0.342 meV per magnetic atom more, so K = 0.85 MJ/m³, to within about 0.13 from the k-points and how they are summed. Within the plane, [110] is easier than a by 0.213 meV per magnetic atom.", "In meV per magnetic atom, the energy along [110] less that along c is made of +0.249 from spin–orbit coupling in second variation with smearing, +0.015 from removing the smearing and +0.078 from the dipolar fields between the atoms (without a sample's shape). Half the change in each element's spin–orbit energy is Au +0.266, Mn +0.019, Al +0.009. That splits what two elements cause together equally between them, and would add up to the first part if second order were exact.", "Orbital moments are means over a site's atoms, projected on orthogonalised (Löwdin) atomic orbitals, in second variation, and positive where parallel to the atom's spin.", "The dipolar part is summed over the spin density of the run without spin–orbit coupling. It leaves out each atom's field on itself, taking an atom to be all the points that lie nearest to it.", "In its projected form, r²SCAN sees the spin density only along the direction that is being tested, so a tilt of the spins away from that direction has no exchange field.", "The finest k-mesh has 8,748 points. The directions' energies are summed on it by tetrahedra, which have no smearing but converge more slowly with the k-mesh. The density, the spin and orbital moments and the elements' shares have a Gaussian smearing of 0.1 eV. The PAW data and the cutoff, of 528 eV, are the defaults of the DFT code."]}, "run_times": {"this_property": ["r²SCAN single point (8 atoms, 324 k-points, spin-polarised): 20 s on 4 vCPUs (Intel Xeon).", "NumPy and SciPy, dipolar sum over the spin density: 4 s on 4 vCPUs (Intel Xeon).", "r²SCAN single point with force-theorem magnetic anisotropy, continued from the converged state, 2 runs (8 atoms, 324 k-points, spin-polarised): 2.7 min (2,592-point k-mesh for the non-self-consistent bands) and 4.4 min (8,748-point k-mesh for the non-self-consistent bands) on 4 vCPUs (Intel Xeon).", "Together these used 30 vCPU-minutes."]}}